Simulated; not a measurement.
{"formula": "V11Co", "space_group": "Immm", "property": "magnetic moments under pressure", "method": {"name": "r²SCAN, from cells of slightly less and more volume with the shape and atoms relaxed, at 0 K", "program": "dft", "known_error": "In our tests of r²SCAN on three strongly magnetic metals, the net moment's fall with pressure was within 12% of the measured one in two of them, but three times too small in YFe₂, and in 29 crystals whose d ln m/d ln V was 1 or more, another meta-GGA found no magnetic order in half, and typically differed by a factor of two in the rest."}, "notes": ["The remaining notes are on the crystal's structure and ground state.", "r²SCAN puts the magnetic metals Cr, Fe and Co too low in energy beside many of their compounds, so one that has been made can seem unstable, most of all where that element is among its competing phases."], "caution": "The crystal's structure or ground state is in some doubt; see the notes after the results.", "values": {"log_moment_slope_with_log_volume": 17.9, "hydrostatic_bulk_modulus_GPa": 188}, "structure": {"cell": {"a": 4.244, "b": 5.924, "c": 12.317}, "sites": [["V", "2a", 0, 0, 0], ["V", "4h", 0, 0.2467, 0.5], ["V", "4i", 0, 0, 0.3326], ["V", "4j", 0.5, 0, 0.1642], ["V", "8l", 0, 0.2507, 0.1656], ["Co", "2d", 0.5, 0, 0.5]], "relaxed_in": "r²SCAN", "starting_structure": "a guess, made by putting other elements into another crystal's structure, and relaxing or resizing it with learned potentials"}, "ground_state": {"method": "r²SCAN", "program": "dft", "energy_above_hull_meV_per_atom": 7, "magnetic_order": "ferrimagnetic", "kind_of_order_is_decided_in_this_method": false}, "notes_on_the_results": {"notes": ["With 2% less and more volume (steps of 0.02 in ln V), and the shape and atoms relaxed, in the same magnetic order, the pressure changes by +3.92 and −3.60 GPa, which is a bulk modulus of 188 GPa. Each 1% of volume changes a by 0.34%, b by 0.36% and c by 0.30%.", "The integral of the spin density's size, which is 0.18 μB per atom, changes by −39.81% when squeezed and by +31.67% when stretched, so d ln m/d ln V is 17.87. The net moment changes by −0.292 and +0.262 μB per formula unit.", "The remaining notes are on the crystal's structure and ground state.", "The magnetic order is undecided, since the lowest states are too close to rank with confidence. DFT often gives a metal weak moments that the real one lacks, so this one's may not be real."]}, "run_times": {"this_property": ["r²SCAN relaxation in a fixed cell, 10 runs (12 atoms, 560 k-points, spin-polarised): from 22 s (2 steps) to 1.7 min (4 steps) on 16 vCPUs, summing to 11 min."]}}